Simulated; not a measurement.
{"material": "amorphous Zr₀.₈Dy₀.₂O₁.₉ on InGaAs₂", "family": "amorphous insulators on silicon, germanium and other cubic channels", "design": {"channel": "InGaAs2", "host": "Zr", "guest": "Dy", "share": 0.2, "nitrogen": 0}, "what": "one periodic stack of amorphous Zr₀.₈Dy₀.₂O₁.₉ and InGaAs₂(001), with two interfaces", "formula": "Dy10Ga24In24Zr40As40O107", "method": "A stack is periodic, with two abrupt interfaces on InGaAs₂(001), and has no native oxide, interlayer or hydrogen. No fixed charge is added. Both of the channel's faces end in Ga and In. The insulator has just enough extra anions to take the electrons of the faces' cut bonds. The channel is an unstrained, ordered cell of eight atoms, and not a random alloy. The insulator was melted and quenched between the faces by the learned potential PET-MAD, with every mass set to 25 u, under restraints that keep the channel whole, its back bonds free of anions, the anions apart and the film unpolarised. Then r²SCAN relaxed it for up to about eight steps at one k-point, with the channel's inner planes held, and lined up the two sides by the potentials at their atoms. The insulator's edges are medians over 3 cells of the glass alone, which PET-MAD quenched and r²SCAN relaxed. They are from PBE0 with 1/ε∞ of exact exchange, in one snapshot of PET-MAD's zero-point and 300 K vibrations. The channel's edges are HSE06's at r²SCAN's lattice, with the valence edge raised as spin–orbit coupling raises r²SCAN's. The code is our DFT code, but for the channel's lattice and spin–orbit shift and the glass's ε∞, which are VASP's. VASP is version 6.6.1, in our patched build r9 for the channel, and its unpatched build for the permittivity. Stacks and cells of the glass are tested by their structures, with limits of our own, and those that fail are left out of the means. A stack fails if no chain of bonds leads through its insulator, if it holds a molecule of N₂, or if it partly crystallised. A cell of the glass fails for either of the last two reasons, and also counts as partly crystallised if neighbouring cations' bond-order vectors q₆ overlap by over 0.5 on average. One with a bond between two anions is also run in r²SCAN on 2×2×2 k-points, and fails unless it has a gap of at least 0.5 eV there. Any that fail several tests are counted under only one. The method's own check against measurements was made without these tests.", "check_against_measurements": {"summary": "This method failed its check, against internal photoemission from one group on 12 channels and photoemission from seven groups on silicon. Between channels, a change in the insulator's conduction edge over the channel's valence edge was 0.68 eV off (root mean square), where 0.5 was allowed and predicting no change gives 0.70. A change of insulator was 0.69 eV off for electrons, against 0.64, and 0.87 for holes, against 0.92. Without silica, both were about twice as far off as predicting no change. Against internal photoemission, the conduction edges of insulators other than silica lay 0.5 eV too low on silicon, on average, and 0.5 eV too high on germanium. Barriers for holes were 0.7 eV too high on average, and Al₂O₃'s and HfO₂'s on silicon 0.9 to 2.3 eV too high. Nine of the alloy channels weren't compared, SiGe among them. The channel's gap, which the barrier for electrons subtracts, is unchecked, as are the density, the permittivity and the bonds.", "properties": {}}, "known_limit": "Where our DFT code holds a lanthanide's 4f shell in the core, it uses pslibrary's PAW files with an added f projector. That projector was set by agreement with VASP, so a repeat in VASP isn't wholly independent.", "caveats": ["The potential feels no long-range field, and it sets where the ions near the interface end up, and so the interface's dipole. Melting eight pairs again in r²SCAN moved their mean barriers by up to 0.7 eV, and the standard errors leave that out.", "A stack has a gap if r²SCAN gives it over 0.3 eV at its one k-point. The others are averaged in, and the mean is unsound if they are the majority.", "The learned potential treated Dy as Y. DFT has Dy with its 4f shell in the core, so the edges leave out any 4f levels.", "By our own rule, a cell is partly crystallised if its cations' strongest Bragg peak is over half a perfect crystal's. Glassy ones have 0.15 to 0.4 of it, and some lie between.", "The hybrid's gaps of these glasses can miss those of real films by about 2 eV either way. Silica's is 9.9 eV against a measured 8.9 (Afanas'ev and Stesmans, 2000)."], "this_stack": {"electron_barrier_ev": 2.328, "hole_barrier_ev": 2.359, "r2scan_gap_at_one_k_point_ev": 1.556}, "mean_of_all_stacks": {"electron_barrier_ev": 2.265, "hole_barrier_ev": 2.423, "percent_with_a_gap": 100.0}, "stacks_in_the_mean": "10 of 10", "partly_crystallised": false, "strongest_bragg_peak_of_the_cations": 0.199, "mean_atom_of_the_channel_faces": {"bonds_to_insulator_anions": 2.0, "bonds_to_insulator_cations": 0.0, "bonds_along_the_face": 0.0, "share_with_under_four_bonds": 0.0}, "largest_force_left_ev_angstrom": 0.171, "quench_ps": 13.8, "structure_from_learned_potential": {"lattice_angstrom": [[11.782, 0.0, 0.0], [0.0, 11.782, 0.0], [0.0, 0.0, 33.766]], "sites_fractional": [["Ga", 0.9745, 0.9898, 0.4373], ["In", 0.2551, 0.2648, 0.443], ["Ga", 0.9935, 0.4914, 0.4359], ["In", 0.2773, 0.7804, 0.4327], ["Ga", 0.4974, 0.0003, 0.429], ["In", 0.7816, 0.2832, 0.4358], ["Ga", 0.4815, 0.48, 0.4361], ["In", 0.7559, 0.771, 0.4409], ["As", 0.1153, 0.3704, 0.3939], ["As", 0.3806, 0.1381, 0.3934], ["As", 0.1105, 0.8788, 0.3951], ["As", 0.3869, 0.6251, 0.3937], ["As", 0.615, 0.3727, 0.3939], ["As", 0.8888, 0.1338, 0.3929], ["As", 0.6156, 0.8697, 0.391], ["As", 0.8814, 0.6308, 0.3967], ["Ga", 0.0044, 0.2509, 0.3484], ["In", 0.2491, 0.0041, 0.3504], ["Ga", 0.9987, 0.7496, 0.3504], ["In", 0.248, 0.4993, 0.3501], ["Ga", 0.5008, 0.2506, 0.3486], ["In", 0.7518, 0.0026, 0.3501], ["Ga", 0.5014, 0.7482, 0.3481], ["In", 0.7505, 0.5046, 0.3505], ["As", 0.1151, 0.125, 0.3053], ["As", 0.385, 0.375, 0.3053], ["As", 0.1151, 0.625, 0.3053], ["As", 0.385, 0.875, 0.3053], ["As", 0.6151, 0.125, 0.3053], ["As", 0.885, 0.375, 0.3053], ["As", 0.6151, 0.625, 0.3053], ["As", 0.885, 0.875, 0.3053], ["Ga", 0.0, 0.0, 0.2617], ["In", 0.25, 0.25, 0.2617], ["Ga", 0.0, 0.5, 0.2617], ["In", 0.25, 0.75, 0.2617], ["Ga", 0.5, 0.0, 0.2617], ["In", 0.75, 0.25, 0.2617], ["Ga", 0.5, 0.5, 0.2617], ["In", 0.75, 0.75, 0.2617], ["As", 0.1151, 0.375, 0.2181], ["As", 0.385, 0.125, 0.2181], ["As", 0.1151, 0.875, 0.2181], ["As", 0.385, 0.625, 0.2181], ["As", 0.6151, 0.375, 0.2181], ["As", 0.885, 0.125, 0.2181], ["As", 0.6151, 0.875, 0.2181], ["As", 0.885, 0.625, 0.2181], ["Ga", 0.0, 0.25, 0.1745], ["In", 0.25, 0.0, 0.1745], ["Ga", 0.0, 0.75, 0.1745], ["In", 0.25, 0.5, 0.1745], ["Ga", 0.5, 0.25, 0.1745], ["In", 0.75, 0.0, 0.1745], ["Ga", 0.5, 0.75, 0.1745], ["In", 0.75, 0.5, 0.1745], ["As", 0.1151, 0.125, 0.1308], ["As", 0.385, 0.375, 0.1308], ["As", 0.1151, 0.625, 0.1308], ["As", 0.385, 0.875, 0.1308], ["As", 0.6151, 0.125, 0.1308], ["As", 0.885, 0.375, 0.1308], ["As", 0.6151, 0.625, 0.1308], ["As", 0.885, 0.875, 0.1308], ["Ga", 0.9933, 0.0113, 0.0875], ["In", 0.2437, 0.2527, 0.0858], ["Ga", 0.0005, 0.5063, 0.0871], ["In", 0.2477, 0.7499, 0.0873], ["Ga", 0.4972, 0.0049, 0.0858], ["In", 0.7468, 0.2494, 0.0863], ["Ga", 0.4943, 0.507, 0.0886], ["In", 0.7449, 0.7554, 0.086], ["As", 0.1138, 0.3879, 0.0417], ["As", 0.3691, 0.1191, 0.0416], ["As", 0.112, 0.8853, 0.0481], ["As", 0.3786, 0.6237, 0.0422], ["As", 0.605, 0.3808, 0.0472], ["As", 0.8802, 0.1299, 0.0391], ["As", 0.6159, 0.8857, 0.0413], ["As", 0.8894, 0.6348, 0.0424], ["Ga", 0.9796, 0.2829, 0.9998], ["In", 0.248, 0.973, 0.996], ["Ga", 0.0003, 0.7751, 0.0016], ["In", 0.2739, 0.4764, 0.995], ["Ga", 0.4832, 0.2582, 0.0056], ["In", 0.7756, 0.9771, 0.994], ["Ga", 0.4825, 0.7684, 0.0027], ["In", 0.7581, 0.4909, 0.0078], ["O", 0.9835, 0.8472, 0.6835], ["Dy", 0.8666, 0.3732, 0.5288], ["O", 0.2124, 0.143, 0.6013], ["O", 0.2067, 0.7566, 0.8807], ["Zr", 0.6022, 0.4403, 0.7261], ["O", 0.5046, 0.2875, 0.7333], ["O", 0.8125, 0.6303, 0.8185], ["O", 0.5823, 0.0656, 0.4684], ["O", 0.4369, 0.0945, 0.6286], ["Zr", 0.9404, 0.8602, 0.6226], ["O", 0.9255, 0.4233, 0.6907], ["O", 0.1282, 0.5209, 0.8577], ["O", 0.8841, 0.0974, 0.81], ["O", 0.2493, 0.4895, 0.9341], ["Zr", 0.2426, 0.1574, 0.8212], ["O", 0.7061, 0.9892, 0.9376], ["O", 0.3758, 0.4478, 0.8726], ["Zr", 0.7694, 0.4586, 0.8269], ["O", 0.7549, 0.2401, 0.4943], ["O", 0.1933, 0.1891, 0.4932], ["O", 0.7628, 0.2697, 0.5732], ["O", 0.8332, 0.9448, 0.8613], ["O", 0.7518, 0.3207, 0.736], ["Zr", 0.0917, 0.1355, 0.9165], ["O", 0.3729, 0.8559, 0.9767], ["O", 0.9928, 0.9465, 0.75], ["O", 0.0077, 0.0262, 0.4898], ["O", 0.9347, 0.7362, 0.8962], ["O", 0.9811, 0.6217, 0.6367], ["Zr", 0.8393, 0.1268, 0.87], ["Zr", 0.8374, 0.6165, 0.5881], ["O", 0.8904, 0.4038, 0.4639], ["Zr", 0.6338, 0.7299, 0.651], ["O", 0.9384, 0.4422, 0.806], ["O", 0.0789, 0.1989, 0.6986], ["O", 0.5949, 0.375, 0.6706], ["Zr", 0.8643, 0.9592, 0.7047], ["Zr", 0.4603, 0.142, 0.7592], ["Zr", 0.6362, 0.1375, 0.5158], ["O", 0.6719, 0.508, 0.7788], ["O", 0.419, 0.6741, 0.9028], ["O", 0.2125, 0.9828, 0.548], ["O", 0.8016, 0.8468, 0.7854], ["O", 0.4737, 0.0453, 0.547], ["O", 0.0999, 0.7686, 0.96], ["Zr", 0.7703, 0.1964, 0.7744], ["O", 0.9855, 0.2323, 0.8751], ["Dy", 0.5827, 0.9068, 0.5769], ["O", 0.9617, 0.0027, 0.5749], ["Zr", 0.9039, 0.2588, 0.6877], ["Zr", 0.0422, 0.3737, 0.8432], ["O", 0.9825, 0.2155, 0.633], ["O", 0.3684, 0.392, 0.4645], ["O", 0.8598, 0.1244, 0.7255], ["Zr", 0.6071, 0.1344, 0.9244], ["Dy", 0.3726, 0.6731, 0.5896], ["O", 0.7689, 0.5061, 0.6312], ["Zr", 0.4763, 0.2365, 0.669], ["O", 0.3606, 0.8731, 0.611], ["O", 0.7692, 0.2824, 0.8266], ["O", 0.6742, 0.4746, 0.8776], ["O", 0.3856, 0.9138, 0.4532], ["O", 0.3203, 0.9716, 0.8534], ["O", 0.9041, 0.6618, 0.7338], ["Zr", 0.1166, 0.6641, 0.5117], ["O", 0.2507, 0.7578, 0.4934], ["Zr", 0.4237, 0.9505, 0.666], ["Dy", 0.9799, 0.6398, 0.8474], ["O", 0.1548, 0.2923, 0.8104], ["O", 0.3209, 0.2815, 0.6671], ["O", 0.9034, 0.8709, 0.9728], ["O", 0.2894, 0.1466, 0.7603], ["O", 0.7203, 0.7665, 0.5011], ["O", 0.6034, 0.8935, 0.8322], ["Zr", 0.9444, 0.9332, 0.8111], ["O", 0.5248, 0.2647, 0.5313], ["O", 0.4255, 0.8002, 0.6994], ["O", 0.4729, 0.7877, 0.5437], ["O", 0.7472, 0.5191, 0.5494], ["O", 0.6913, 0.5047, 0.9513], ["O", 0.7193, 0.0209, 0.5515], ["Zr", 0.4324, 0.4069, 0.522], ["O", 0.0792, 0.2266, 0.963], ["Zr", 0.3627, 0.6293, 0.6873], ["Zr", 0.791, 0.4007, 0.9187], ["O", 0.4565, 0.5269, 0.7198], ["O", 0.5446, 0.518, 0.4838], ["Zr", 0.8657, 0.5789, 0.6818], ["Zr", 0.7478, 0.6694, 0.7653], ["O", 0.7114, 0.901, 0.7148], ["Dy", 0.0733, 0.7678, 0.7365], ["Zr", 0.2752, 0.5841, 0.8856], ["Dy", 0.154, 0.052, 0.7333], ["O", 0.2272, 0.2189, 0.885], ["O", 0.8719, 0.3759, 0.9751], ["O", 0.658, 0.0853, 0.8657], ["O", 0.7522, 0.2342, 0.9126], ["Dy", 0.873, 0.8944, 0.5203], ["O", 0.1051, 0.845, 0.6138], ["O", 0.5894, 0.7491, 0.7645], ["O", 0.0934, 0.5478, 0.4717], ["O", 0.9466, 0.0493, 0.9153], ["O", 0.4848, 0.6451, 0.6431], ["O", 0.4779, 0.0801, 0.7024], ["O", 0.4595, 0.9544, 0.7768], ["Dy", 0.3551, 0.9072, 0.5158], ["O", 0.0567, 0.9195, 0.8614], ["O", 0.5626, 0.6853, 0.9676], ["O", 0.5918, 0.1769, 0.9801], ["O", 0.5793, 0.8885, 0.6416], ["O", 0.633, 0.0951, 0.7755], ["O", 0.2552, 0.6076, 0.6411], ["O", 0.6981, 0.595, 0.7052], ["O", 0.9983, 0.7696, 0.5073], ["O", 0.5069, 0.9608, 0.9014], ["Dy", 0.6077, 0.6402, 0.5281], ["Zr", 0.3713, 0.7966, 0.7612], ["O", 0.8484, 0.9144, 0.4539], ["Zr", 0.6406, 0.9087, 0.7708], ["O", 0.2035, 0.6236, 0.5635], ["O", 0.7717, 0.2365, 0.6481], ["O", 0.4612, 0.5394, 0.5575], ["Zr", 0.1614, 0.2465, 0.6462], ["O", 0.6753, 0.7308, 0.8943], ["O", 0.9003, 0.4626, 0.8798], ["O", 0.6523, 0.718, 0.5915], ["Zr", 0.0128, 0.8616, 0.9192], ["Zr", 0.4106, 0.1885, 0.5765], ["O", 0.2509, 0.6854, 0.7293], ["O", 0.9742, 0.2218, 0.5506], ["O", 0.8058, 0.7316, 0.6485], ["O", 0.3841, 0.3418, 0.9724], ["O", 0.1868, 0.9927, 0.9364], ["O", 0.3254, 0.7465, 0.8134], ["O", 0.3251, 0.3234, 0.5567], ["O", 0.0485, 0.7746, 0.803], ["Zr", 0.6871, 0.895, 0.8858], ["Zr", 0.2169, 0.9636, 0.6099], ["O", 0.4688, 0.2148, 0.905], ["O", 0.1313, 0.396, 0.6251], ["O", 0.425, 0.1631, 0.8199], ["Dy", 0.3455, 0.856, 0.9123], ["Zr", 0.112, 0.5508, 0.6081], ["Zr", 0.6862, 0.3564, 0.6186], ["Zr", 0.0952, 0.1095, 0.5299], ["Zr", 0.8744, 0.1433, 0.596], ["Zr", 0.3457, 0.3265, 0.9104], ["O", 0.8592, 0.0031, 0.6452], ["O", 0.1326, 0.0365, 0.806], ["O", 0.9774, 0.5324, 0.5637], ["O", 0.2269, 0.8862, 0.7611], ["Zr", 0.4903, 0.0184, 0.8441], ["O", 0.5264, 0.28, 0.6096], ["O", 0.8732, 0.7808, 0.5753], ["Zr", 0.5845, 0.6132, 0.9164], ["Zr", 0.1973, 0.8635, 0.8279], ["O", 0.2504, 0.9925, 0.6721]]}, "structure_after_r2scan": {"lattice_angstrom": [[11.782, 0.0, 0.0], [0.0, 11.782, 0.0], [0.0, 0.0, 33.766]], "sites_fractional": [["Ga", 0.9905, 0.9866, 0.4413], ["In", 0.2515, 0.2663, 0.4408], ["Ga", 0.9971, 0.4894, 0.4354], ["In", 0.278, 0.7766, 0.4376], ["Ga", 0.501, 0.9927, 0.4309], ["In", 0.784, 0.279, 0.4321], ["Ga", 0.4837, 0.4694, 0.4362], ["In", 0.7593, 0.7811, 0.4461], ["As", 0.1154, 0.3708, 0.3915], ["As", 0.3831, 0.1331, 0.3952], ["As", 0.1165, 0.8738, 0.3964], ["As", 0.3891, 0.6235, 0.3962], ["As", 0.6159, 0.3686, 0.3921], ["As", 0.898, 0.1267, 0.3937], ["As", 0.6188, 0.8649, 0.3918], ["As", 0.8818, 0.6348, 0.3993], ["Ga", 0.0034, 0.2489, 0.3478], ["In", 0.2498, 0.003, 0.3511], ["Ga", 0.9988, 0.7491, 0.3512], ["In", 0.251, 0.5022, 0.3504], ["Ga", 0.4987, 0.247, 0.3486], ["In", 0.7531, 0.0019, 0.3511], ["Ga", 0.5009, 0.7455, 0.349], ["In", 0.7525, 0.5071, 0.3515], ["As", 0.1151, 0.125, 0.3053], ["As", 0.385, 0.375, 0.3053], ["As", 0.1151, 0.625, 0.3053], ["As", 0.385, 0.875, 0.3053], ["As", 0.6151, 0.125, 0.3053], ["As", 0.885, 0.375, 0.3053], ["As", 0.6151, 0.625, 0.3053], ["As", 0.885, 0.875, 0.3053], ["Ga", 0.0, 0.0, 0.2617], ["In", 0.25, 0.25, 0.2617], ["Ga", 0.0, 0.5, 0.2617], ["In", 0.25, 0.75, 0.2617], ["Ga", 0.5, 0.0, 0.2617], ["In", 0.75, 0.25, 0.2617], ["Ga", 0.5, 0.5, 0.2617], ["In", 0.75, 0.75, 0.2617], ["As", 0.1151, 0.375, 0.2181], ["As", 0.385, 0.125, 0.2181], ["As", 0.1151, 0.875, 0.2181], ["As", 0.385, 0.625, 0.2181], ["As", 0.6151, 0.375, 0.2181], ["As", 0.885, 0.125, 0.2181], ["As", 0.6151, 0.875, 0.2181], ["As", 0.885, 0.625, 0.2181], ["Ga", 0.0, 0.25, 0.1745], ["In", 0.25, 0.0, 0.1745], ["Ga", 0.0, 0.75, 0.1745], ["In", 0.25, 0.5, 0.1745], ["Ga", 0.5, 0.25, 0.1745], ["In", 0.75, 0.0, 0.1745], ["Ga", 0.5, 0.75, 0.1745], ["In", 0.75, 0.5, 0.1745], ["As", 0.1151, 0.125, 0.1308], ["As", 0.385, 0.375, 0.1308], ["As", 0.1151, 0.625, 0.1308], ["As", 0.385, 0.875, 0.1308], ["As", 0.6151, 0.125, 0.1308], ["As", 0.885, 0.375, 0.1308], ["As", 0.6151, 0.625, 0.1308], ["As", 0.885, 0.875, 0.1308], ["Ga", 0.9953, 0.009, 0.0867], ["In", 0.2464, 0.2494, 0.0853], ["Ga", 0.0018, 0.5043, 0.0865], ["In", 0.2509, 0.746, 0.0866], ["Ga", 0.4992, 0.0027, 0.0853], ["In", 0.7494, 0.246, 0.0855], ["Ga", 0.4971, 0.5036, 0.0875], ["In", 0.747, 0.753, 0.0853], ["As", 0.1168, 0.3849, 0.0407], ["As", 0.3705, 0.1135, 0.0403], ["As", 0.1145, 0.8818, 0.0472], ["As", 0.3808, 0.6187, 0.0403], ["As", 0.6067, 0.3751, 0.0454], ["As", 0.8826, 0.1254, 0.0374], ["As", 0.6185, 0.8834, 0.0399], ["As", 0.8912, 0.6308, 0.0412], ["Ga", 0.9842, 0.2776, 0.9984], ["In", 0.2512, 0.9635, 0.9939], ["Ga", 0.0034, 0.771, 0.0006], ["In", 0.2779, 0.4671, 0.9926], ["Ga", 0.4871, 0.2493, 0.0033], ["In", 0.7776, 0.9715, 0.9912], ["Ga", 0.4873, 0.7626, 0.0012], ["In", 0.7615, 0.4846, 0.0062], ["O", 0.994, 0.8232, 0.6832], ["Dy", 0.8722, 0.3473, 0.5246], ["O", 0.1678, 0.1185, 0.602], ["O", 0.2153, 0.7468, 0.88], ["Zr", 0.6034, 0.4078, 0.7211], ["O", 0.5043, 0.2598, 0.7269], ["O", 0.814, 0.6156, 0.8129], ["O", 0.6043, 0.0518, 0.4657], ["O", 0.4065, 0.0646, 0.6226], ["Zr", 0.9544, 0.8458, 0.623], ["O", 0.9343, 0.3884, 0.6921], ["O", 0.1304, 0.5118, 0.8546], ["O", 0.8952, 0.0941, 0.809], ["O", 0.2519, 0.4805, 0.9316], ["Zr", 0.2473, 0.1384, 0.8166], ["O", 0.713, 0.9809, 0.9334], ["O", 0.376, 0.4348, 0.8696], ["Zr", 0.7725, 0.4424, 0.8249], ["O", 0.7683, 0.2266, 0.4901], ["O", 0.1818, 0.2028, 0.4914], ["O", 0.763, 0.2468, 0.5686], ["O", 0.8419, 0.9336, 0.857], ["O", 0.7519, 0.2866, 0.7304], ["Zr", 0.0971, 0.1279, 0.9152], ["O", 0.3787, 0.8505, 0.9741], ["O", 0.0086, 0.9248, 0.7472], ["O", 0.0419, 0.0094, 0.4936], ["O", 0.9384, 0.7289, 0.8941], ["O", 0.9954, 0.5921, 0.6378], ["Zr", 0.8454, 0.1159, 0.8687], ["Zr", 0.8503, 0.6023, 0.5887], ["O", 0.8933, 0.3971, 0.4609], ["Zr", 0.6535, 0.7152, 0.654], ["O", 0.9421, 0.4241, 0.804], ["O", 0.0717, 0.1691, 0.6956], ["O", 0.5842, 0.3565, 0.6641], ["Zr", 0.8666, 0.92, 0.7078], ["Zr", 0.4605, 0.1138, 0.7526], ["Zr", 0.6599, 0.1156, 0.5144], ["O", 0.6816, 0.4791, 0.7733], ["O", 0.4239, 0.6622, 0.901], ["O", 0.2746, 0.0112, 0.55], ["O", 0.8123, 0.8711, 0.7736], ["O", 0.521, 0.0051, 0.5446], ["O", 0.103, 0.7624, 0.9589], ["Zr", 0.7689, 0.1712, 0.7728], ["O", 0.9885, 0.2247, 0.874], ["Dy", 0.6438, 0.8572, 0.566], ["O", 0.9789, 0.9861, 0.5775], ["Zr", 0.8961, 0.2252, 0.6869], ["Zr", 0.0496, 0.361, 0.8405], ["O", 0.9707, 0.2109, 0.6312], ["O", 0.3734, 0.3802, 0.4643], ["O", 0.8536, 0.0882, 0.7249], ["Zr", 0.6095, 0.1243, 0.9205], ["Dy", 0.4005, 0.6448, 0.5895], ["O", 0.7891, 0.4704, 0.6274], ["Zr", 0.4682, 0.2098, 0.6626], ["O", 0.3615, 0.8413, 0.6084], ["O", 0.764, 0.2693, 0.822], ["O", 0.6778, 0.4631, 0.8756], ["O", 0.3964, 0.9038, 0.4579], ["O", 0.328, 0.9578, 0.8488], ["O", 0.9102, 0.6369, 0.7306], ["Zr", 0.1195, 0.64, 0.5151], ["O", 0.2555, 0.7472, 0.4977], ["Zr", 0.4398, 0.9162, 0.6581], ["Dy", 0.9771, 0.6269, 0.8456], ["O", 0.1593, 0.2744, 0.8077], ["O", 0.3131, 0.2543, 0.6635], ["O", 0.9059, 0.8643, 0.9711], ["O", 0.2904, 0.122, 0.7559], ["O", 0.7198, 0.7686, 0.5073], ["O", 0.6148, 0.8791, 0.8269], ["Zr", 0.9612, 0.9326, 0.8084], ["O", 0.5368, 0.2338, 0.526], ["O", 0.4386, 0.7827, 0.6984], ["O", 0.4974, 0.75, 0.5441], ["O", 0.7774, 0.5031, 0.5457], ["O", 0.6952, 0.4958, 0.9494], ["O", 0.7586, 0.0101, 0.5507], ["Zr", 0.4422, 0.3759, 0.5217], ["O", 0.0835, 0.2208, 0.9612], ["Zr", 0.3787, 0.6095, 0.6867], ["Zr", 0.795, 0.3915, 0.917], ["O", 0.465, 0.5036, 0.7203], ["O", 0.5557, 0.4917, 0.4835], ["Zr", 0.8791, 0.5421, 0.6795], ["Zr", 0.7471, 0.6364, 0.7586], ["O", 0.7101, 0.8354, 0.7065], ["Dy", 0.0807, 0.7431, 0.7366], ["Zr", 0.2794, 0.5729, 0.8829], ["Dy", 0.1605, 0.0256, 0.7261], ["O", 0.2303, 0.2067, 0.8822], ["O", 0.8753, 0.3695, 0.9733], ["O", 0.6644, 0.0727, 0.8617], ["O", 0.7544, 0.2251, 0.9094], ["Dy", 0.907, 0.8888, 0.5229], ["O", 0.1173, 0.8273, 0.6087], ["O", 0.5958, 0.7211, 0.7652], ["O", 0.1029, 0.5329, 0.4715], ["O", 0.9516, 0.0394, 0.913], ["O", 0.5052, 0.6283, 0.6451], ["O", 0.4837, 0.0533, 0.6948], ["O", 0.4631, 0.9318, 0.7722], ["Dy", 0.3787, 0.8767, 0.5209], ["O", 0.0659, 0.9093, 0.8605], ["O", 0.5682, 0.6807, 0.9657], ["O", 0.5913, 0.1667, 0.9759], ["O", 0.5917, 0.8646, 0.632], ["O", 0.6306, 0.0707, 0.7721], ["O", 0.2761, 0.583, 0.6407], ["O", 0.7066, 0.5644, 0.7008], ["O", 0.0075, 0.7509, 0.5045], ["O", 0.5156, 0.947, 0.896], ["Dy", 0.6263, 0.6054, 0.5277], ["Zr", 0.3717, 0.775, 0.7599], ["O", 0.8598, 0.9189, 0.4587], ["Zr", 0.6418, 0.8824, 0.7653], ["O", 0.2347, 0.5995, 0.5623], ["O", 0.764, 0.2055, 0.6454], ["O", 0.4872, 0.4996, 0.5592], ["Zr", 0.1476, 0.2333, 0.6435], ["O", 0.6795, 0.7205, 0.891], ["O", 0.9019, 0.4531, 0.8767], ["O", 0.6743, 0.676, 0.5912], ["Zr", 0.0163, 0.8532, 0.918], ["Zr", 0.4262, 0.1396, 0.5683], ["O", 0.261, 0.6667, 0.7273], ["O", 0.9782, 0.2036, 0.5492], ["O", 0.8215, 0.701, 0.6467], ["O", 0.3877, 0.3323, 0.9697], ["O", 0.1904, 0.9858, 0.9347], ["O", 0.328, 0.724, 0.8126], ["O", 0.3365, 0.276, 0.552], ["O", 0.0508, 0.7607, 0.8024], ["Zr", 0.6958, 0.8836, 0.8819], ["Zr", 0.2266, 0.9525, 0.6107], ["O", 0.4715, 0.2035, 0.9005], ["O", 0.1367, 0.3795, 0.6162], ["O", 0.4293, 0.1448, 0.8135], ["Dy", 0.3567, 0.8441, 0.9099], ["Zr", 0.1335, 0.5399, 0.607], ["Zr", 0.6892, 0.3278, 0.6161], ["Zr", 0.1194, 0.1128, 0.5328], ["Zr", 0.8764, 0.1207, 0.5932], ["Zr", 0.3485, 0.3143, 0.9078], ["O", 0.8671, 0.9788, 0.648], ["O", 0.1322, 0.0188, 0.8035], ["O", 0.0086, 0.5574, 0.5608], ["O", 0.2306, 0.8651, 0.7607], ["Zr", 0.5006, 0.0043, 0.8385], ["O", 0.535, 0.2326, 0.6057], ["O", 0.872, 0.7757, 0.5763], ["Zr", 0.5891, 0.6049, 0.915], ["Zr", 0.203, 0.8458, 0.8276], ["O", 0.2547, 0.9607, 0.6709]]}, "definitions": "The barrier for holes is the channel's valence edge less the insulator's, and that for electrons is the insulator's conduction edge less the channel's. By our own rule, the glass's valence edge passes over one filled level for every 20 anions, which in oxides usually puts it 0.2 to 0.7 eV under the highest, and with nitrogen can put it further. Its conduction edge passes over up to as many empty levels that are spread over fewer than ten atoms.", "run_times": ["r²SCAN and HSE06 on the channel's crystal in our DFT code (8 atoms): 279 s on 16 vCPUs (AMD EPYC).", "melt, quench and vibrations of the glass with PET-MAD, 6 runs (87 atoms): 857 to 2,019 s each on 4 vCPUs (AMD EPYC, Intel Xeon).", "r²SCAN relaxation of the glass in our DFT code, 6 runs (87 atoms): 115 to 360 s each on 16 vCPUs (AMD EPYC, Intel Xeon).", "levels of the glass in our DFT code, once with HSE06 and twice with dielectric-dependent PBE0, 6 runs (87 atoms): 137 to 393 s each on 16 vCPUs (AMD EPYC, Intel Xeon).", "melt and quench of the insulator on the channel with PET-MAD, 10 runs (245 atoms): 745 to 2,674 s each on 16 vCPUs (AMD EPYC, Intel Xeon).", "r²SCAN relaxation of the stack in our DFT code, 10 runs (245 atoms): 249 to 800 s each on 16 vCPUs (AMD EPYC, Intel Xeon)."]}